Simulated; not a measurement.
{"formula": "FeTiO3", "space_group": "R-3", "property": "relaxed structure and ground state", "method": {"name": "r²SCAN", "program": "ABINIT 10.8.3", "in_general": "The crystal is relaxed with density functional theory in ABINIT, a plane-wave PAW code, using r²SCAN, a meta-GGA functional, with spin. DFT starts from a learned potential's guess (PET-MAD or PET-OMat) where that lies near the starting structure, and from the starting structure too where the guess goes far. A few collinear magnetic orders are tried wherever a moment survives, and the relaxation keeps the starting symmetry unless such an order lowers it. All this is at 0 K, for perfectly ordered crystals, without zero-point energy, spin–orbit coupling, a Hubbard U or long-range dispersion forces. ABINIT's PAW files are the JTH set, which was made with PBE.", "caveats": ["The ground state's runs didn't search the filling of the open d or f shell, so a state of lower energy, perhaps with a gap, may have been missed.", "With this program's PAW files, the formation energies of some oxides, nitrides and fluorides lay 0.04 to 0.07 eV per atom from another program's in tests."]}, "caution": "Some of these results are doubtful; see the notes after them.", "values": {"volume_Å3_per_atom": 10.28, "density_g_per_cm3": 4.9, "formation_energy_eV_per_atom": -2.529, "band_gap_eV": 0.0, "magnetic_order": "ferromagnetic", "net_spin_moment_μB_per_formula_unit": 4.0, "largest_atomic_spin_moment_μB": 3.51}, "structure": {"cell": {"a": 5.087, "c": 13.762}, "sites": [["Fe", "6c", 0, 0, 0.1492], ["Ti", "6c", 0, 0, 0.3504], ["O", "18f", 0.0139, 0.3627, 0.9197]], "relaxed_in": "r²SCAN", "starting_structure": "a measured one from the Crystallography Open Database", "before_relaxation": {"space_group": "R-3", "cell": {"a": 5.088, "c": 14.091}, "sites": [["Fe", "6c", 0, 0, 0.1446], ["Ti", "6c", 0, 0, 0.3536], ["O", "18f", 0.0162, 0.373, 0.9217]]}}, "measured": ["Measured at an unlisted temperature: a = 5.088 Å and c = 14.091 Å (Yamanaka et al., Physics and Chemistry of Minerals, 2007; COD 9010912). The relaxed volume is 2.4% smaller. In the measured cell, the relaxed fractional coordinates put every atom within 0.07 Å of its measured place."], "notes_on_the_results": {"notes": ["Relaxed FeTiO₃: space group R-3, 10 atoms in the primitive cell, 10.28 Å³ per atom, 4.90 g/cm³", "Neighbours: Fe has 6 O (3 at 2.04 and 3 at 2.14 Å) [FeO₆ octahedron, angles 80 to 100°]. Ti has 6 O (3 at 1.91 and 3 at 2.08 Å) [TiO₆ octahedron, angles 83 to 101°]. O has 2 Ti at 1.91 and 2.08 Å and 2 Fe at 2.04 and 2.14 Å. The shortest Fe–Ti distance is 2.77 Å, Ti–Ti 2.97 Å and Fe–Fe 2.98 Å.", "Formation energy: −2.529 eV per atom, from ferromagnetic bcc Fe (space group Im-3m), ω-Ti (space group P6/mmm, lower in r²SCAN than its usual form) and O₂ molecules.", "Magnetism: ferromagnetic, with a net moment of 4.00 μB per formula unit (μ₀M = 0.907 T). The moments within atomic spheres, whose radii are about 0.4 of each atom's shortest bond and so grow with it, are Fe 3.51, Ti −0.05, O 0.09 μB.", "This is the lowest state found from ten collinear starts. On the structure relaxed from parallel spins, rougher runs with fewer k-points give the states these energies in meV per Fe, by the share of Fe–Fe pairs that are opposed: parallel, 0; none at 2.98 Å and half at 4.11 Å, +4.1; none at 2.98 Å and all at 4.11 Å, +28; 1/3 at 2.98 Å and all at 4.11 Å, +48; all at 2.98 Å and all at 4.11 Å, +113. With each relaxed and with the full k-points, the best other state of short period lies 25 meV per Fe higher. An order that turns over less often, as with two layers up and two down, or unevenly, as with one spin in four, lies closer to parallel spins, at +12.4 meV per Fe with the full k-points, but isn't counted as the best other state. The list leaves out further states, from +49 up.", "The Fe ions lie on a symmetry axis with their d level partly filled, and no run started from a Jahn–Teller distortion that alternates from ion to ion. So r²SCAN could have missed a gap that needs such a distortion, or an order of the orbitals or charges.", "Band gap (r²SCAN): none, or under 0.05 eV, as the valence and conduction bands touch or nearly do. The density of states at the Fermi level, averaged over about 0.1 eV, is 0.05 per eV per atom. Its spin polarisation is 100%, in favour of the minority spin. It is a half-metal: the majority spin has a gap of 2.48 eV, with the Fermi level 1.86 eV above the gap's lower edge."]}, "run_times": {"this_calculation": ["ABINIT, r²SCAN single point, 19 runs: from 2.1 min (10 atoms, 5×5×5 k-mesh, light settings) to 6.8 h (40 atoms, 49 k-points, spin-polarised, light settings) on 16 vCPUs, summing to 33 h.", "The learned potential PET-OMat, finite-difference Hessian to precondition DFT's relaxation, 3 runs: from 9 s (20 atoms) to 14 s (40 atoms) on 4 vCPUs (Intel Xeon), summing to 35 s.", "ABINIT, r²SCAN relaxation, 4 runs (spin-polarised): from 68 min (20 atoms, 49 k-points, 3 steps) to 4.6 h (40 atoms, 25 k-points, 4 steps) on 16 vCPUs (AMD EPYC), summing to 12 h.", "ABINIT, r²SCAN single point with band energies (10 atoms, 8×8×8 k-mesh, bands at 986 k-points, spin-polarised): 38 min on 16 vCPUs (AMD EPYC).", "Together these used 740 vCPU-hours."]}}